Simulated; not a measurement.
{"formula": "C3H9N9O2", "space_group": "P2_1", "property": "refractive index and optical absorption", "method": {"name": "r²SCAN+rVV10 by independent particles, moved to HSE06's gap, without excitons, local fields, phonons or spin–orbit coupling", "program": "dft", "known_error": "In our tests on three crystals of molecules or rare-gas atoms the refractive index was 6 to 9% too high, partly because their relaxed cells are denser than the measured ones."}, "notes": ["Local fields, which are strong in a molecule or a molecular ion, would lower the index most along its bonds, and can halve the birefringence, though they hardly changed a carbonate's.", "The onsets rest on HSE06's gap, which is too narrow in such crystals, and leave out excitons, which lower a real edge and so take back much of that error, or reverse it. In our two tests, that gap lay 0.3 and 0.4 eV above the measured edge of absorption.", "Coordinates of k are in the reciprocal axes of the conventional cell.", "The remaining notes are on the crystal's structure and ground state.", "In a crystal of molecules, the gap in r²SCAN+rVV10 was typically 35 to 45% narrower than by G₀W₀ in our tests."], "structure": {"cell": {"a": 3.529, "b": 8.186, "c": 13.68, "beta": 93.52}, "sites": [["C", "2a", 0.0108, 0, 0.3151], ["C", "2a", 0.4025, 0.6605, 0.1181], ["C", "2a", 0.3814, 0.9501, 0.5549], ["H", "2a", 0.1103, 0.4544, 0.08], ["H", "2a", 0.1343, 0.6047, 0.9876], ["H", "2a", 0.1619, 0.9647, 0.6069], ["H", "2a", 0.3918, 0.5, 0.2295], ["H", "2a", 0.3643, 0.3904, 0.864], ["H", "2a", 0.3687, 0.188, 0.7427], ["H", "2a", 0.466, 0.3365, 0.4294], ["H", "2a", 0.4584, 0.8408, 0.0182], ["H", "2a", 0.5694, 0.0555, 0.5581], ["O", "2a", 0.0937, 0.7568, 0.8837], ["O", "2a", 0.1769, 0.3017, 0.2618], ["N", "2a", -0.0017, 0.7083, 0.7971], ["N", "2a", 0.0408, 0.8081, 0.4218], ["N", "2a", 0.0875, 0.3425, 0.6676], ["N", "2a", 0.0941, 0.5594, 0.7762], ["N", "2a", 0.1988, 0.0659, 0.3936], ["N", "2a", 0.2071, 0.9416, 0.4562], ["N", "2a", 0.2292, 0.558, 0.0537], ["N", "2a", 0.4863, 0.6115, 0.209], ["N", "2a", 0.4953, 0.8102, 0.0895]], "relaxed_in": "r²SCAN+rVV10", "starting_structure": "a measured one from the Crystallography Open Database"}, "values": {"refractive_index_at_long_wavelengths": 1.74, "electronic_permittivity": 3.04, "refractive_index_at_589_nm": 1.79, "refractive_index_at_589_nm_by_polarisation": {"at 16° from a": 1.52, "along b": 1.88, "at 19° from c": 1.92}, "birefringence_at_long_wavelengths": 0.364, "birefringence_at_589_nm": 0.401, "abbe_number": 23, "onset_of_direct_absorption_at_1_per_μm_eV": 4.55, "onset_above_band_gap_eV": 0.11, "onset_of_direct_absorption_at_10_per_μm_eV": 4.55, "direct_absorption_at_589_nm_per_μm": 0, "efficiency_of_an_ideal_solar_cell_0.5_μm_thick_by_direct_absorption_percent": 0.0}, "ground_state": {"method": "r²SCAN+rVV10", "program": "dft", "energy_above_hull_meV_per_atom": 296, "magnetic_order": "none"}, "notes_on_the_results": {"notes": ["Every transition is moved up by 0.93 eV, which makes the least direct gap 4.55 eV, as in HSE06. The band gap in HSE06 is 4.45 eV, and without phonons nothing is absorbed between the two.", "The transition across r²SCAN+rVV10's least direct gap, at the zone-boundary point k = (0, 0, 0.5), is allowed: its Kane energy 2|p|²/m is 1.27 eV, as a mean over polarisations. That is summed over the 2 transitions within about 0.03 eV of the lowest. Another strong transition lies only 0.07 eV higher, and isn't counted.", "The polarisations' onsets lie close together: their spread, from where one reaches 1 per μm to where all do, is 0.05 eV.", "Up to 12 eV, the mean ε₂, smoothed by 0.1 eV, has 6 peaks, of which the lowest in energy and the most prominent are 6.2 at 4.7 eV, 2.5 at 5.3 eV, 2.7 at 6.3 eV and 5.2 at 7.6 eV."]}, "run_times": {"this_property": ["HSE06 single point with band energies (46 atoms, 24 k-points, bands at 4 k-points): 24 s on 16 vCPUs (AMD EPYC).", "r²SCAN+rVV10 single point with independent-particle optics (46 atoms, 42 k-points, 181 bands, k·p interpolation between the k-points): 37 s on 16 vCPUs (AMD EPYC).", "r²SCAN+rVV10 single point with independent-particle optics (46 atoms, 42 k-points, 1 k-point for the optics, 67 empty bands): 33 s on 16 vCPUs (AMD EPYC).", "Together these used 25 vCPU-minutes."]}}